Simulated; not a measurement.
{"formula": "C4H10ClF2N", "space_group": "P2_1/c", "property": "electric field gradients and quadrupole couplings", "method": {"name": "r²SCAN+rVV10", "program": "dft", "known_error": "In our tests on 74 crystals, 83 quadrupole couplings of various elements lay typically 10% from the measured ones, and within 25% four times in five, though small ones can be far off."}, "notes": ["The gradients are for atoms at rest. Vzz is the tensor's principal value of largest size. A coupling is the size of eQVzz/h, for the isotope's tabulated quadrupole moment Q (Stone, IAEA, INDC(NDS)-0833, 2021). A site's number counts its element's sites in the structure's order.", "Our tests had no ²H, and no ¹⁴N in a molecule. Where water or a CH₃, NH₃ or NH₄ group turns, a measured coupling is an average, and can be far smaller.", "The remaining notes are on the crystal's structure and ground state.", "In a crystal of molecules, the gap in r²SCAN+rVV10 was typically 35 to 45% narrower than by G₀W₀ in our tests."], "caution": "Some of these results are doubtful; see the notes after them.", "structure": {"cell": {"a": 7.153, "b": 6.75, "c": 14.283, "beta": 115.79}, "sites": [["C", "4e", 0.0172, 0.2493, 0.4575], ["C", "4e", 0.2189, 0.1953, 0.4557], ["C", "4e", 0.4107, 0.2414, 0.2465], ["C", "4e", 0.4183, 0.1996, 0.3513], ["H", "4e", 0.0292, 0.2422, 0.5361], ["H", "4e", 0.0368, 0.6047, 0.5761], ["H", "4e", 0.0934, 0.1799, 0.2927], ["H", "4e", 0.1939, 0.0999, 0.8436], ["H", "4e", 0.2482, 0.0367, 0.4682], ["H", "4e", 0.3461, 0.2218, 0.0156], ["H", "4e", 0.3296, 0.1203, 0.7137], ["H", "4e", 0.4523, 0.0437, 0.3714], ["H", "4e", 0.4339, 0.7565, 0.7496], ["H", "4e", 0.4629, 0.709, 0.5894], ["N", "4e", 0.2173, 0.2539, 0.854], ["Cl", "4e", 0.2052, 0.7003, 0.3558], ["F", "4e", 0.1364, 0.612, 0.1032], ["F", "4e", 0.3001, 0.0884, 0.1772]], "relaxed_in": "r²SCAN+rVV10", "starting_structure": "a measured one from the Crystallography Open Database"}, "values": {"sites": {"C1": {"Vzz_1e21_V_per_m2": 6.05, "asymmetry": 0.26}, "C2": {"Vzz_1e21_V_per_m2": 3.8, "asymmetry": 0.21}, "C3": {"Vzz_1e21_V_per_m2": 6.01, "asymmetry": 0.27}, "C4": {"Vzz_1e21_V_per_m2": 3.71, "asymmetry": 0.2}, "H1": {"Vzz_1e21_V_per_m2": 2.62, "asymmetry": 0.09, "isotope": "2H", "quadrupole_coupling_size_MHz": 0.181, "highest_NQR_line_MHz": 0.14}, "H2": {"Vzz_1e21_V_per_m2": 2.62, "asymmetry": 0.07, "isotope": "2H", "quadrupole_coupling_size_MHz": 0.181, "highest_NQR_line_MHz": 0.139}, "H3": {"Vzz_1e21_V_per_m2": 2.67, "asymmetry": 0.07, "isotope": "2H", "quadrupole_coupling_size_MHz": 0.185, "highest_NQR_line_MHz": 0.142}, "H4": {"Vzz_1e21_V_per_m2": 2.18, "asymmetry": 0.05, "isotope": "2H", "quadrupole_coupling_size_MHz": 0.15, "highest_NQR_line_MHz": 0.115}, "H5": {"Vzz_1e21_V_per_m2": 2.62, "asymmetry": 0.06, "isotope": "2H", "quadrupole_coupling_size_MHz": 0.181, "highest_NQR_line_MHz": 0.139}, "H6": {"Vzz_1e21_V_per_m2": 2.59, "asymmetry": 0.09, "isotope": "2H", "quadrupole_coupling_size_MHz": 0.179, "highest_NQR_line_MHz": 0.138}, "H7": {"Vzz_1e21_V_per_m2": 2.62, "asymmetry": 0.07, "isotope": "2H", "quadrupole_coupling_size_MHz": 0.181, "highest_NQR_line_MHz": 0.139}, "H8": {"Vzz_1e21_V_per_m2": 2.66, "asymmetry": 0.07, "isotope": "2H", "quadrupole_coupling_size_MHz": 0.184, "highest_NQR_line_MHz": 0.141}, "H9": {"Vzz_1e21_V_per_m2": 2.58, "asymmetry": 0.08, "isotope": "2H", "quadrupole_coupling_size_MHz": 0.178, "highest_NQR_line_MHz": 0.137}, "H10": {"Vzz_1e21_V_per_m2": 2.64, "asymmetry": 0.08, "isotope": "2H", "quadrupole_coupling_size_MHz": 0.182, "highest_NQR_line_MHz": 0.14}, "N": {"Vzz_1e21_V_per_m2": -2.45, "asymmetry": 0.83, "isotope": "14N", "quadrupole_coupling_size_MHz": 1.21, "highest_NQR_line_MHz": 1.16}, "Cl": {"Vzz_1e21_V_per_m2": -2.95, "asymmetry": 0.71, "Vzz_axis": "at 90° to the line to its nearest atom, an H", "isotope": "35Cl", "quadrupole_coupling_size_MHz": 5.82, "highest_NQR_line_MHz": 3.15}, "F1": {"Vzz_1e21_V_per_m2": 28.1, "asymmetry": 0.03}, "F2": {"Vzz_1e21_V_per_m2": 28.1, "asymmetry": 0.03}}}, "ground_state": {"method": "r²SCAN+rVV10", "program": "dft", "energy_above_hull_meV_per_atom": 156, "magnetic_order": "none"}, "notes_on_the_results": {"notes": ["By Löwdin's projections, Cl's p orbital along the axis of Vzz holds 1.94 electrons, and the two across it 1.89 each on average. These counts move charge from anions to cations, so they compare only between sites with like neighbours, and to about 0.03 electron. In our tests an imbalance of under 0.2 electron followed the gradient poorly.", "Where the asymmetry is near 1, Vzz's sign and axis say little.", "The remaining notes are on the crystal's structure and ground state.", "Its volume ends 7% smaller than in the measured structure from which it began. The calculation leaves out thermal and zero-point expansion."]}, "run_times": {"this_property": ["r²SCAN+rVV10 single point with electric field gradients (72 atoms, 64 k-points): 16 s on 16 vCPUs (AMD EPYC).", "r²SCAN+rVV10 single point (72 atoms, 64 k-points): 20 s on 16 vCPUs (AMD EPYC).", "Together these used 9.6 vCPU-minutes."]}}